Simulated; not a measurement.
{"formula": "KNaNbF6", "space_group": "C2/c", "property": "effective masses", "method": {"name": "r²SCAN without spin–orbit coupling or phonons, as the bare bands' conductivity masses, averaged over each edge's carriers at 300 K", "program": "The DFT code and BoltzTraP2 26.3.1"}, "notes": ["A carrier's mass is the harmonic mean over directions.", "The distance to the next band is the least at one k-point, among the states within 0.1 eV of the edge.", "A density-of-states mass is that of one band with both spins which would hold as many carriers.", "The moments are held in their order, which a real crystal may have lost at 300 K. Another order, even of nearly the same energy, can halve or double a heavy mass.", "Values are capped at 50 mₑ. A heavier mass is only rough, and the interpolation's noise can make it far too light.", "The remaining notes are on the crystal's structure and ground state.", "r²SCAN can choose the wrong magnetic order, or give one to a crystal that really has none."], "caution": "Some of these results are doubtful; see the notes after them.", "values": {"electron_mass_mₑ": "over 50", "electron_masses_by_direction_mₑ": {"along b": "over 50", "at 2° from the normal to the bc plane": "over 50", "at 2° from c": "over 50"}, "electron_density_of_states_mass_mₑ": 26, "effective_density_of_conduction_states_at_300_K_per_cm3": 3.4e+21, "conduction_bottom_at": "Γ", "distance_to_the_next_conduction_band_of_its_spin_eV": 0.0, "distance_to_the_conduction_bottom_of_the_other_spin_eV": 0.44, "hole_mass_mₑ": 47, "hole_masses_by_direction_mₑ": {"at 4° from the normal to the bc plane": 25, "along b": "over 50", "at 4° from c": "over 50"}, "hole_density_of_states_mass_mₑ": 12, "effective_density_of_valence_states_at_300_K_per_cm3": 1e+21, "valence_top_at": "Γ", "distance_to_the_next_valence_band_of_its_spin_eV": 0.0, "distance_to_the_valence_top_of_the_other_spin_eV": "over 3"}, "structure": {"cell": {"a": 5.591, "b": 10.169, "c": 10.922, "beta": 90}, "sites": [["K", "4a", 0, 0, 0], ["Na", "4e", 0, 0.3357, 0.25], ["Nb", "4e", 0, 0.6657, 0.25], ["F", "8f", 0.1127, 0.4802, 0.6441], ["F", "8f", 0.1429, 0.1894, 0.6506], ["F", "8f", 0.2133, 0.1784, 0.1445]], "relaxed_in": "r²SCAN", "starting_structure": "a calculated one from the Alexandria database"}, "ground_state": {"method": "r²SCAN", "program": "dft", "energy_above_hull_meV_per_atom": 42, "magnetic_order": "ferromagnetic", "kind_of_order_is_decided_in_this_method": false}, "notes_on_the_results": {"notes": ["Electrons, whose edge lies at Γ: 220 mₑ along b, 320 at 2° from the normal to the bc plane and 750 at 2° from c, with a harmonic mean of 330. Their density-of-states mass, that of one band with both spins which would hold as many carriers as all their valleys do, is 26.3 mₑ. At the edge's own wavevector, the next band of its spin lies 0.01 eV higher. Among the states within 0.1 eV of the edge, that vertical distance falls to zero. The other spin's edge lies about 0.44 eV higher.", "Holes, whose edge lies at Γ: 24.7 mₑ at 4° from the normal to the bc plane, 65 along b and 130 at 4° from c, with a harmonic mean of 47.4. Their density-of-states mass, that of one band with both spins which would hold as many carriers as all their valleys do, is 11.9 mₑ. At the edge's own wavevector, the next band of its spin lies 0.04 eV lower. Among the states within 0.1 eV of the edge, that vertical distance falls to zero. The other spin's edge lies about 5.52 eV lower.", "The gap of these bands, 0.80 eV, is well under HSE06's, 2.34, so their edges may be other states than the real ones, or have other shapes.", "The remaining notes are on the crystal's structure and ground state.", "The crystal's relaxation began in space group P-31c with 18 atoms in the primitive cell, and didn't keep that symmetry.", "The magnetic order is undecided, since the lowest states are too close to rank with confidence.", "Without a U, the gap in r²SCAN of a compound with moments on an open d shell can be several times too narrow."], "on_the_method": {"known_error": "We have no test on magnets or on bands as narrow as its electrons' and holes', whose masses depend strongly on the functional, and whose real carriers often hop as small polarons."}}, "run_times": {"this_property": ["r²SCAN single point with band energies, 4 runs (18 atoms, 147 k-points, spin-polarised): from 17 s (bands at 53 k-points) to 60 s (bands at 320 k-points) on 16 vCPUs, summing to 2.8 min.", "BoltzTraP2, band interpolation and Boltzmann transport (18 atoms, 8 bands, 58 irreducible k-points): 5 s on 4 vCPUs (AMD EPYC).", "Together these used 45 vCPU-minutes."]}}